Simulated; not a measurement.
{"formula": "V2Cr3Ge", "space_group": "P6_3/mmc", "property": "electric field gradients and quadrupole couplings", "method": {"name": "r²SCAN", "program": "dft", "known_error": "In our tests on 74 crystals, 83 quadrupole couplings of various elements lay typically 10% from the measured ones, and within 25% four times in five, though small ones can be far off."}, "notes": ["The gradients are for atoms at rest. Vzz is the tensor's principal value of largest size. A coupling is the size of eQVzz/h, for the isotope's tabulated quadrupole moment Q (Stone, IAEA, INDC(NDS)-0833, 2021).", "The remaining notes are on the crystal's structure and ground state.", "r²SCAN puts the magnetic metals Cr, Fe and Co too low in energy beside many of their compounds, so one that has been made can seem unstable, most of all where that element is among its competing phases."], "caution": "Some of these results are doubtful; see the notes after them.", "structure": {"cell": {"a": 4.699, "c": 7.94}, "sites": [["V", "4f", "1/3", "2/3", 0.0658], ["Cr", "6h", 0.8247, 0.6494, 0.25], ["Ge", "2a", 0, 0, 0]], "relaxed_in": "r²SCAN", "starting_structure": "a guess, made by putting other elements into a known structure and scaling its cell"}, "values": {"sites": {"V": {"Vzz_1e21_V_per_m2": -1.96, "asymmetry": 0.0, "Vzz_axis": "along c (towards a neighbouring V)", "isotope": "51V", "quadrupole_coupling_size_MHz": 2.47, "highest_NQR_line_MHz": 0.529}, "Cr": {"Vzz_1e21_V_per_m2": 4.93, "asymmetry": 0.81, "isotope": "53Cr", "quadrupole_coupling_size_MHz": 17.9, "highest_NQR_line_MHz": 9.87}, "Ge": {"Vzz_1e21_V_per_m2": -11.4, "asymmetry": 0.0, "isotope": "73Ge", "quadrupole_coupling_size_MHz": 54.1, "highest_NQR_line_MHz": 9.02}}}, "ground_state": {"method": "r²SCAN", "program": "dft", "energy_above_hull_meV_per_atom": 219, "magnetic_order": "none"}, "notes_on_the_results": {"notes": ["By Löwdin's projections, V's d orbitals hold 3.88 electrons, and dxy + dx²−y² − (dxz + dyz)/2 − dz² is 0.00, with z along the axis of Vzz. These counts move charge from anions to cations, so they compare only between sites with like neighbours, and to about 0.03 electron. A positive imbalance makes Vzz more positive, but uneven p orbitals, which aren't counted, often outweigh it.", "At Cr and Ge, a coarser mesh of k-points may change the gradient by up to a quarter, or by 0.04 × 10²¹ V/m² where it is small.", "Where the asymmetry is near 1, Vzz's sign and axis say little."]}, "run_times": {"this_property": ["r²SCAN single point with electric field gradients (12 atoms, 1,568 k-points): 13 s on 16 vCPUs (AMD EPYC).", "r²SCAN single point with electric field gradients (12 atoms, 847 k-points): 23 s on 4 vCPUs (AMD EPYC).", "r²SCAN single point (12 atoms, 847 k-points): 31 s on 4 vCPUs (AMD EPYC).", "Together these used 7.1 vCPU-minutes."]}}